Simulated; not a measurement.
{"formula": "NaBeGaCl4", "space_group": "P2_1/m", "property": "electric field gradients and quadrupole couplings", "method": {"name": "r²SCAN", "program": "dft", "known_error": "In our tests on 74 crystals, 83 quadrupole couplings of various elements lay typically 10% from the measured ones, and within 25% four times in five, though small ones can be far off."}, "notes": ["The gradients are for atoms at rest. Vzz is the tensor's principal value of largest size. A coupling is the size of eQVzz/h, for the isotope's tabulated quadrupole moment Q (Stone, IAEA, INDC(NDS)-0833, 2021). A site's number counts its element's sites in the structure's order.", "The remaining notes are on the crystal's structure and ground state.", "The gap of a halide in r²SCAN is typically 25 to 35% too narrow, by our tests."], "structure": {"cell": {"a": 6.487, "b": 6.649, "c": 8.107, "beta": 108.09}, "sites": [["Na", "2e", 0.2291, 0.25, 0.0636], ["Be", "2e", 0.7727, 0.25, 0.1872], ["Ga", "2e", 0.2578, 0.25, 0.5989], ["Cl", "2e", 0.5957, 0.25, 0.3501], ["Cl", "2e", 0.5859, 0.25, 0.9337], ["Cl", "4f", 0.0262, 0.5065, 0.77]], "relaxed_in": "r²SCAN", "starting_structure": "a calculated one from the Alexandria database"}, "values": {"sites": {"Na": {"Vzz_1e21_V_per_m2": 0.46, "asymmetry": 0.65, "isotope": "23Na", "quadrupole_coupling_size_MHz": 1.16, "highest_NQR_line_MHz": 0.619}, "Be": {"Vzz_1e21_V_per_m2": -0.1, "asymmetry": 0.14, "isotope": "9Be", "quadrupole_coupling_size_MHz": 0.128, "highest_NQR_line_MHz": 0.064}, "Ga": {"Vzz_1e21_V_per_m2": -1.57, "asymmetry": 0.38, "isotope": "69Ga", "quadrupole_coupling_size_MHz": 6.48, "highest_NQR_line_MHz": 3.32}, "Cl1": {"Vzz_1e21_V_per_m2": 8.24, "asymmetry": 0.07, "Vzz_axis": "towards a neighbouring Be", "isotope": "35Cl", "quadrupole_coupling_size_MHz": 16.3, "highest_NQR_line_MHz": 8.15}, "Cl2": {"Vzz_1e21_V_per_m2": 10.9, "asymmetry": 0.16, "Vzz_axis": "towards a neighbouring Be", "isotope": "35Cl", "quadrupole_coupling_size_MHz": 21.5, "highest_NQR_line_MHz": 10.8}, "Cl3": {"Vzz_1e21_V_per_m2": 5.3, "asymmetry": 0.73, "Vzz_axis": "towards a neighbouring Be", "isotope": "35Cl", "quadrupole_coupling_size_MHz": 10.5, "highest_NQR_line_MHz": 5.68}}}, "ground_state": {"method": "r²SCAN", "program": "dft", "energy_above_hull_meV_per_atom": 73, "magnetic_order": "none"}, "notes_on_the_results": {"notes": ["By Löwdin's projections, Cl1's p orbital along the axis of Vzz holds 1.70 electrons, and the two across it 1.88 each on average; Cl2's p orbital along the axis of Vzz holds 1.66 electrons, and the two across it 1.91 each on average; Cl3's p orbital along the axis of Vzz holds 1.72 electrons, and the two across it 1.86 each on average. These counts move charge from anions to cations, so they compare only between sites with like neighbours, and to about 0.03 electron. In our tests such counts followed large changes of a gradient, but not always those of about 10%."]}, "run_times": {"this_property": ["r²SCAN single point with electric field gradients (14 atoms, 120 k-points): 10 s on 4 vCPUs (AMD EPYC).", "r²SCAN single point (14 atoms, 120 k-points): 13 s on 4 vCPUs (AMD EPYC).", "Together these used 92 vCPU-seconds."]}}